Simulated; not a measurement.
{"formula": "TiV15O24", "space_group": "P1", "property": "surface energy and work function", "of": {"face": "(0 1 1)", "terminations": ["4 O, with TiV3 at 0.44 Å beneath it as cut", "4 O, with 4 V at 0.45 Å, 4 O at 1.14 Å, 4 V at 1.84 Å, 4 O at 2.28 Å, 4 O at 3.65 Å and 4 V at 4.09 Å beneath it as cut"]}, "method": {"name": "r²SCAN on a slab", "program": "dft", "known_error": "In our r²SCAN tests on four faces of Fe and Ni, work functions were 0.25 to 1.0 eV too low, and Fe's mean surface energy matched measurement; other magnets' are untested."}, "notes": ["The slab was started in the crystal's magnetic order, and no other was tried at the face.", "The surface stress is rough: in our test on one face of a metal, it went from 0.8 to 1.9 N/m with the mesh and the thickness.", "The moments are sizes, for each element's outermost atoms, however deep those lie. Each is within a sphere whose radius is about 0.4 of its atom's shortest bond, so a change in that bond at the face changes the value by that alone.", "The cut breaks 12.9 V–O (1.94 to 2.01 Å) and 1.8 Ti–O (1.92 Å) bonds per nm², for the two new faces together.", "The slab's two sides differ, so its energy and stress are their means, and any pair of numbers is in the order of the terminations.", "In r²SCAN+U (U = 1.4 eV on Ti and 1 eV on V) the crystal has a gap of 0.30 eV. Here it's relaxed and cut without the U, which our slabs keep only for closed shells, or for magnets with a clear gap. The slab's d or f electrons may still have settled in other orbitals than the crystal's, which isn't checked directly.", "The slab's atoms weren't shaken in DFT, so any distortion that orders the orbitals at the face may have been missed. In our tests with a U on six faces whose ions have a choice of orbitals, shaking lowered two surface energies, by 12 and 23%.", "The slab is bare and stoichiometric. A learned potential (PET-OMat) chose its cut and starting positions, from which r²SCAN relaxed it, with its middle held. A reconstruction may have been missed, and no other thickness was tried.", "The remaining notes are on the crystal's structure and ground state.", "Without a U, r²SCAN can turn an insulating oxide or halide with moments into a metal.", "r²SCAN can give a metal moments that are too large, or that the real one lacks, and can choose the wrong order.", "r²SCAN's large moments on V made several metals' volumes over 5% too large in our tests."], "caution": "The crystal's structure or ground state is in some doubt; see the notes after the results.", "structure": {"cell": {"a": 5.504, "b": 8.897, "c": 8.874, "alpha": 67.69, "beta": 83.47, "gamma": 83.57}, "sites": [["Ti", "1a", 0.0016, 0.0033, 0.0045], ["V", "1a", 0.0126, 0.5038, 0.51], ["V", "1a", 0.0118, 0.2556, 0.2566], ["V", "1a", 0.0163, 0.7574, 0.7547], ["V", "1a", 0.396, 0.1033, 0.0988], ["V", "1a", 0.4048, 0.8504, 0.8486], ["V", "1a", 0.397, 0.3501, 0.3539], ["V", "1a", 0.3942, 0.6011, 0.6023], ["V", "1a", 0.5098, 0.2562, 0.756], ["V", "1a", 0.5167, 0.5046, 0.0054], ["V", "1a", 0.5154, 0.7538, 0.2557], ["V", "1a", 0.5143, 0.0058, 0.5048], ["V", "1a", 0.8986, 0.5962, 0.1071], ["V", "1a", 0.9003, 0.1016, 0.5972], ["V", "1a", 0.8928, 0.3564, 0.8505], ["V", "1a", 0.8986, 0.8491, 0.3535], ["O", "1a", 0.0504, 0.8053, 0.9619], ["O", "1a", 0.0424, 0.2054, 0.053], ["O", "1a", 0.0489, 0.3014, 0.4604], ["O", "1a", 0.0547, 0.7099, 0.5559], ["O", "1a", 0.2025, 0.3939, 0.7128], ["O", "1a", 0.2059, 0.4577, 0.149], ["O", "1a", 0.2135, 0.9616, 0.6453], ["O", "1a", 0.2069, 0.8961, 0.2085], ["O", "1a", 0.3618, 0.0515, 0.8957], ["O", "1a", 0.3575, 0.5498, 0.3977], ["O", "1a", 0.3615, 0.6485, 0.804], ["O", "1a", 0.3606, 0.1482, 0.3008], ["O", "1a", 0.5457, 0.3045, 0.9618], ["O", "1a", 0.5476, 0.2093, 0.5519], ["O", "1a", 0.5515, 0.8024, 0.46], ["O", "1a", 0.5552, 0.7055, 0.0545], ["O", "1a", 0.7078, 0.3951, 0.2136], ["O", "1a", 0.7019, 0.461, 0.6458], ["O", "1a", 0.7138, 0.8976, 0.7089], ["O", "1a", 0.7128, 0.9581, 0.1434], ["O", "1a", 0.8616, 0.6462, 0.3087], ["O", "1a", 0.8653, 0.0521, 0.3947], ["O", "1a", 0.8625, 0.5532, 0.8986], ["O", "1a", 0.8614, 0.1449, 0.8056]], "relaxed_in": "r²SCAN", "starting_structure": "a calculated one from the Materials Project", "slab": {"atoms": 80, "thickness_A": 14.6, "surface_cell": {"a": 5.5, "b": 9.9, "gamma": 90.1}}}, "values": {"mean_surface_energy_J_per_m2": 1.39, "work_function_eV": [3.81, 3.81], "mean_tensile_surface_stress_averaged_over_directions_N_per_m": 0.6, "outer_atoms_move_out_from_slab_middle_A": [{"O": -0.04}, {"O": -0.05}], "moment_within_spheres_of_topmost_atoms_μB": [{"V": {"least": 1.1, "greatest": 1.54}}, {"V": 1.33}], "their_moment_within_spheres_in_the_crystal_μB": [{"V": 1.47}, {"V": 1.42}]}, "ground_state": {"method": "r²SCAN", "program": "dft", "energy_above_hull_meV_per_atom": 0, "magnetic_order": "ferrimagnetic", "kind_of_order_is_decided_in_this_method": false}, "notes_on_the_results": {"notes": ["Another cut of this face gives 1.41 J/m², as the mean of its two sides.", "The remaining notes are on the crystal's structure and ground state.", "The magnetic order is undecided, since the lowest states are too close to rank with confidence."]}, "run_times": {"this_property": ["The learned potential PET-OMat, first guess at the structure, which DFT may not use (40 atoms): 12 s on 4 vCPUs (AMD EPYC).", "The learned potential PET-OMat, screening and relaxations of candidate slabs, 5 runs: from 10 s (at most 96 atoms) to 5.8 min (at most 159 atoms, 10 faces) on 16 vCPUs, summing to 12 min.", "r²SCAN relaxation in a fixed cell, 5 runs (spin-polarised, cell with vacuum): from 10 min (80 atoms, 28 k-points, 8 steps) to 26 min (80 atoms, 35 k-points, 19 steps) on 16 vCPUs (AMD EPYC), summing to 88 min.", "r²SCAN single point, 8 runs (spin-polarised): from 6.3 min (40 atoms, 540 k-points) to 16 min (120 atoms, 30 k-points, cell with vacuum) on 16 vCPUs (AMD EPYC), summing to 75 min.", "Together these used 47 vCPU-hours.", "These runs were for 5 cuts of its faces together."]}}